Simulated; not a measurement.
{"formula": "BaLa2In2Se7", "space_group": "Pbam", "property": "relaxed structure and ground state", "method": {"name": "LDA", "program": "dft", "in_general": "The crystal is relaxed with density functional theory in a plane-wave PAW code, using LDA, the local density approximation, with spin. DFT starts from a learned potential's guess (PET-MAD or PET-OMat) where that lies near the starting structure, and from the starting structure too where the guess goes far. A few collinear magnetic orders are tried wherever a moment survives, and the relaxation keeps the starting symmetry unless such an order lowers it. All this is at 0 K, for perfectly ordered crystals, without zero-point energy, spin–orbit coupling, a Hubbard U or long-range dispersion forces.", "caveats": ["Its PAW files were made for PBE, and in tests two programs' LDA formation energies typically differed by 0.01 eV per atom, and by 0.02 in oxides."]}, "values": {"volume_Å3_per_atom": 25.97, "density_g_per_cm3": 6.38, "formation_energy_eV_per_atom": -1.466, "band_gap_eV": 0.54, "least_direct_gap_eV": 0.54, "magnetic_order": "none"}, "structure": {"cell": {"a": 11.878, "b": 12.659, "c": 4.144}, "sites": [["Ba", "2a", 0, 0, 0], ["La", "4g", 0.1197, 0.357, 0], ["In", "4h", 0.213, 0.6221, 0.5], ["Se", "2d", 0, 0.5, 0.5], ["Se", "4g", 0.1391, 0.7221, 0], ["Se", "4h", 0.0766, 0.1941, 0.5], ["Se", "4h", 0.2088, 0.933, 0.5]], "relaxed_in": "LDA", "starting_structure": "a calculated one from the Open Quantum Materials Database", "before_relaxation": {"space_group": "Pbam", "cell": {"a": 12.231, "b": 13.044, "c": 4.237}, "sites": [["Ba", "2a", 0, 0, 0], ["La", "4g", 0.117, 0.3579, 0], ["In", "4h", 0.215, 0.6214, 0.5], ["Se", "2d", 0, 0.5, 0.5], ["Se", "4g", 0.1415, 0.7184, 0], ["Se", "4h", 0.0779, 0.1959, 0.5], ["Se", "4h", 0.2113, 0.9338, 0.5]]}}, "notes_on_the_results": {"notes": ["Relaxed BaLa₂In₂Se₇: space group Pbam, 24 atoms in the primitive cell, 25.97 Å³ per atom, 6.38 g/cm³", "Neighbours: Ba has 10 Se (8 at 3.34 and 2 at 3.89 Å). La has 8 Se at 2.97 to 3.33 Å. In has 5 Se at 2.57 to 2.96 Å. Se1 has 2 In at 2.96 Å and 4 La at 3.10 Å. Se2 has 2 In at 2.58 Å (107° apart), 2 La at 3.23 and 3.33 Å and 1 Ba at 3.89 Å. Se3 and Se4 have 1 In at 2.57 to 2.66 Å, 2 La at 2.97 to 3.06 Å and 2 Ba at 3.34 Å.", "Formation energy: −1.466 eV per atom, from bcc Ba (space group Im-3m), double hcp La (space group P6_3/mmc), tetragonal In (space group I4/mmm) and trigonal Se (space group P3_121).", "Magnetism: no moments survive from a start with parallel spins.", "Band gap (LDA): 0.54 eV, direct, at Γ."]}, "run_times": {"this_calculation": ["The learned potential PET-MAD, first guess at the structure, which DFT may not use (24 atoms): 11 s on 4 vCPUs (AMD EPYC).", "LDA single point, 3 runs (24 atoms): from 68 s (84 k-points) to 89 s (96 k-points) on 4 vCPUs (Intel Xeon), summing to 3.8 min.", "LDA relaxation (24 atoms, 32 k-points, 7 steps): 66 s on 16 vCPUs (Intel Xeon).", "LDA single point with band energies (24 atoms, 40 k-points, bands at 74 k-points): 31 s on 16 vCPUs (AMD EPYC).", "LDA single point with band energies (24 atoms, 40 k-points, bands at 4 k-points): 35 s on 4 vCPUs (Intel Xeon).", "Together these used 44 vCPU-minutes."]}}